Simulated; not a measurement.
{"molecule": "Ga(allyl)2", "what": "The cross section and rate for the ionisation of bis(allyl)gallium by electrons, with its polarisability, in the gas", "formula": "C6H10Ga", "ligands": {"allyl": "allyl"}, "about": "Each species is calculated as one molecule in vacuum, in its lowest form found. Molecules are chosen to fill series, and some have never been made.", "series": ["The ions of M(allyl)2, in the gas", "The ions of GaX2, in the gas", "The ions of Ga(allyl)ₙ, in the gas", "The ions of Ga(allyl)₂₋ₙMeₙ, in the gas"], "method": {"structure": "The lowest form found of the neutral, a doublet, from starts that the learned potential OrbMol-v2 proposed. It was relaxed in ωB97X-D3(BJ), in PySCF.", "cross_section": "The binary-encounter-Bethe (BEB) model of Kim and Rudd (Phys. Rev. A 50, 3954), a formula with no fitted constant, on the binding and kinetic energies of Hartree–Fock orbitals from PySCF 2.15.1. Those are in def2-TZVP. The level with the largest share (99%) of the orbital that ωB97X-D3(BJ)'s ion lacks is moved to ωB97M-V's vertical ionisation energy, as is any that lies above that, and the others keep Hartree–Fock's energies, which are often too deep. The rates depend strongly on those levels, so they're rougher than the peak. It's the total over all the ions that a collision gives, but leaves out excitation followed by autoionisation. Orbitals of like energies are listed together. Atoms beyond Ne have that basis uncontracted, and SBKJC core potentials, after Huo and Kim (Chem. Phys. Lett. 319, 576). Ionisation from those cores is left out.", "on_G₀W₀'s_levels": "The same sum, on ωB97X-D3(BJ)'s orbitals in that basis, with their binding energies from PySCF's G₀W₀ (density-fitted, by analytic continuation), and with no level moved. Each estimates a band of the photoelectron spectrum, without spin–orbit coupling, though beyond about 20 eV a real band often breaks up into satellites. Levels that DFT puts deeper than 40 eV only keep DFT's energies, and are marked so. A level's make-up is Löwdin's, in the free atoms' orbitals. Each spin has levels of its own, which only roughly stand for the ion's multiplets.", "dipole_and_polarisability": "ωB97M-V without its VV10 term, in PySCF, with all electrons in x2c-TZVPPall and diffuse functions. The polarisability is the electronic part alone, from the dipole in small static fields."}, "checks_against_measurements": ["On 13 measured peak cross sections of main-group molecules (etchants, CO2 and halides of Si, Ga, Ge and Sn), BEB on Hartree–Fock's levels is off by a mean of 1.54 Å² (20.6%), and it misses the limits that were set beforehand (20% in values, 50% in their differences, and 85% of those with the right sign). Its mean signed error is -9.8%, and its largest is 3.71 Å². Its differences between related molecules are 38% off, and 10 of the 11 that are clearly not zero have the right sign. On those 13, BEB on G₀W₀'s levels is off by 22.7%, and misses the limits too. On 7 more (alcohols, oxides of nitrogen and C2H2), which are too few to judge, the two are off by 12.5% and 20.6%, or 16.1% and 19.5% with a rough value for SiMe4.", "The rates, and the cross sections away from the peak, aren't checked.", "On 240 measured photoelectron bands up to 20 eV, of 50 small closed-shell molecules with no metal (matched in order), G₀W₀ is off by a mean of 0.24 eV (1.6%) and at most 1.0 eV, which passes the limit of 3% that was set beforehand. On 58 measured first bands of closed shells, many with heavy atoms, G₀W₀ is off by a mean of 0.15 eV (1.3%) and at most 0.5 eV, which passes the limit of 3% that was set beforehand. Radicals' aren't checked.", "On 16 measured polarisabilities (of hydrides, halides, three metallocenes and OsO4), ωB97M-V is off by a mean of 0.31 Å³ (3.6%), which passes the limit of 6% that was set beforehand, as do its trends. It had no case like this one, so this counts as unchecked."], "vertical_ionisation_energy_eV": {"ωB97M-V": 6.77, "PBE0-D3(BJ)": 6.68, "r²SCAN-D4": 6.7, "B2GP-PLYP-D3(BJ)": 6.63, "CCSD(T)": 6.71}, "Hartree–Fock_orbitals_[binding_eV,kinetic_eV,electrons]": [[7.4, 25.5, 1, "moved to the ionisation energy"], [8.3, 30.6, 1], [9.3, 29.6, 2], [10.1, 26.3, 1], [12.0, 29.9, 2], [13.4, 30.5, 4], [14.3, 31.1, 4], [14.7, 24.6, 1], [15.3, 24.1, 1], [15.9, 31.2, 4], [17.3, 27.2, 4], [20.4, 32.7, 4], [24.7, 39.8, 3], [25.2, 39.3, 1], [28.8, 44.1, 4], [31.5, 348.7, 10], [122.7, 166.8, 6], [178.7, 88.6, 2], [305.5, 435.9, 12]], "BEB_cross_section_Å²": {"8 eV": 0.242, "10 eV": 0.93, "12 eV": 1.93, "15 eV": 3.74, "20 eV": 7.53, "30 eV": 13.0, "50 eV": 17.5, "70 eV": 18.3, "100 eV": 17.7, "200 eV": 14.0, "500 eV": 8.29, "1000 eV": 5.09}, "its_peak": {"eV": 71, "Å²": 18.3}, "BEB_rate_coefficient_for_Maxwellian_electrons_m³_per_s": {"kT = 2 eV": {"value": 1.1e-15, "with_the_methods'_highest_and_lowest_ionisation_energies": [1.1e-15, 1.2e-15]}, "kT = 3 eV": {"value": 6.2e-15, "with_the_methods'_highest_and_lowest_ionisation_energies": [6.2e-15, 6.4e-15]}, "kT = 5 eV": {"value": 3.1e-14, "with_the_methods'_highest_and_lowest_ionisation_energies": [3.1e-14, 3.2e-14]}, "kT = 10 eV": {"value": 1.4e-13, "with_the_methods'_highest_and_lowest_ionisation_energies": [1.4e-13, 1.4e-13]}}, "on_G₀W₀'s_levels": {"G₀W₀_levels_[binding_eV,kinetic_eV,electrons,make-up]": [[6.9, 28.4, 1, "39% Ga 4p, 37% C 2p"], [8.3, 32.7, 1, "82% C 2p"], [8.7, 32.9, 1, "85% C 2p"], [9.4, 29.6, 1, "83% C 2p"], [9.8, 28.2, 1, "75% C 2p"], [11.1, 31.1, 1, "86% C 2p"], [11.4, 32.0, 1, "84% C 2p"], [12.5, 31.4, 4, "57% C 2p, 39% H 1s"], [13.2, 32.6, 4, "65% C 2p, 32% H 1s"], [13.7, 27.0, 1, "64% C 2p, 24% Ga 4s"], [14.4, 30.9, 2, "68% C 2p"], [14.5, 32.2, 1, "72% C 2p, 24% H 1s"], [14.6, 28.3, 2, "68% C 2p"], [15.9, 27.9, 4, "66% C 2p, 26% H 1s"], [18.4, 33.7, 4, "37% C 2p, 33% H 1s"], [21.6, 46.1, 4, "46% C 2s, 23% C 2p"], [24.8, 211.7, 2, "54% Ga 3d, 30% C 2s"], [25.3, 152.8, 2, "42% C 2s, 37% Ga 3d"], [25.4, 174.4, 2, "44% Ga 3d, 38% C 2s"], [25.5, 322.5, 8, "90% Ga 3d"], [104.9, 165.7, 6, "100% Ga 3p", "DFT's"], [155.7, 87.9, 2, "99% Ga 3s", "DFT's"], [279.5, 435.5, 12, "99% C 1s", "DFT's"]], "BEB_cross_section_Å²": {"8 eV": 0.184, "10 eV": 0.874, "12 eV": 1.93, "15 eV": 4.18, "20 eV": 8.59, "30 eV": 14.7, "50 eV": 19.3, "70 eV": 20.1, "100 eV": 19.3, "200 eV": 15.3, "500 eV": 9.1, "1000 eV": 5.6}, "its_peak": {"eV": 70, "Å²": 20.1}, "BEB_rate_coefficient_for_Maxwellian_electrons_m³_per_s": {"kT = 2 eV": 1.1e-15, "kT = 3 eV": 6.6e-15, "kT = 5 eV": 3.4e-14, "kT = 10 eV": 1.5e-13}, "agreement": "Its first level, at 6.93 eV, is 2% above ωB97M-V's vertical ionisation energy. Its peak is 10% above that on Hartree–Fock's levels, and its rate at kT = 3 eV is 5% above theirs."}, "in_ωB97M-V": {"dipole_moment_D": 0.1, "mean_polarisability_Å³": 18.2}, "atoms_in_ωB97X-D3(BJ)_Å": "Ga 0.000 0.000 0.000; C -0.527 0.324 1.929; C 0.689 0.968 2.506; C 0.959 2.283 2.488; H -1.412 0.974 1.966; H -0.762 -0.642 2.401; H 1.449 0.290 2.916; H 1.896 2.678 2.891; H 0.239 3.008 2.090; C 1.248 -3.265 0.368; C 1.752 -2.053 0.649; C 1.796 -0.893 -0.288; H 0.880 -3.512 -0.635; H 1.208 -4.055 1.124; H 2.102 -1.864 1.672; H 1.892 -1.197 -1.339; H 2.593 -0.175 -0.041", "run_times": ["ωB97X-D3(BJ) relaxations of a neutral species, with its vibrations, and its single points in four functionals and with spin–orbit coupling, and its ions at that structure, its Hartree–Fock orbitals and its dipole in small fields, in PySCF (17 atoms): 637 s on 8 vCPUs (AMD EPYC).", "ωB97X-D3(BJ) single points of a neutral and its cation, with the neutral's Hartree–Fock orbitals and G0W0 levels, in PySCF (17 atoms): 236 s on 8 vCPUs (Intel Xeon)."]}